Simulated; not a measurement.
{"property": "XPS core-level shifts at a defect", "host": "wurtzite ZnO", "formula": "ZnO", "space_group": "P6_3mc", "defect": "Na on a site of Zn next to Si on a site of Zn", "symbol": "Na_Zn–Si_Zn(+1)", "charge": 1, "series": ["Core-level shifts of Na in wurtzite ZnO", "Core-level shifts of Si in wurtzite ZnO", "Core-level shifts of the host's atoms around a guest on a site of Zn next to Si on a site of Zn in wurtzite ZnO"], "method": "Every value is calculated by DFT, and not measured, in the plane-wave PAW program VASP 6.6.1. The cell has 140 sites, on a lattice from r²SCAN in our DFT code, with one mean-value k-point, a cutoff of 410 eV, a finer grid for the density than usual and the PAW files Na_pv, O, Si_GW and Zn. The start is the lowest state of this charge in an earlier search of many sites, shapes and spins, in r²SCAN and HSE06. Its relaxation is in the meta-GGA r²SCAN, as a closed shell. That state's bonds, charges and core levels are used to choose at most three atoms, within 5.5 Å of the defect. On that structure, r²SCAN, the screened hybrid HSE06 and the GGA PBEsol give each one's binding energy as the difference of two total energies (ΔSCF), without and with a whole core hole. Its electron leaves the cell, the valence electrons relax, and the atoms and the other core electrons are held. The hole has no spin, and there is no spin–orbit coupling. Such an energy holds a constant of the PAW file, so only its shift is given, from a reference in the same supercell. Our own code aligns each cell with the perfect one by its far atoms' core levels, and takes out the potential of a charged defect's images, as Kumagai and Oba's point charges (Phys. Rev. B 89, 195205) in the crystal's calculated static permittivity. Bader charges are from critic2, with the smooth valence density summed in the whole density's basins, so they can differ from all-electron ones. The warm-ups start from neutral atoms' density, which in a charged cell draws a harmless warning from VASP's mixer (BRMIX).", "definitions": "A positive shift is to a higher binding energy. It's that between two peaks of one sample, with one Fermi level, in the limit of few defects. A defect that moves the Fermi level also moves all the peaks together, which isn't counted. A charged defect's own potential is counted, with no screening by free carriers or by a nearby defect of the other sign. The initial-state part is from the Kohn–Sham core level in the ground state, and the screening part is the rest, which is negative where the electrons screen the hole better than at the reference. The final state is the one that an SCF with a closed shell reached, and there are no satellites, widths or intensities. Few atoms lie beside a dilute defect, so a shift doesn't show that its peak could be seen. A small v is a vacancy.", "lab_check": "This method missed its lab check, whose mark was a mean miss of 25%. On 36 shifts of a host's atom with one or two known bonds changed, r²SCAN's mean miss was 0.63 eV, or 56% of the measured shifts' mean size (59% in HSE06 and 52% in PBEsol). Of the 34 that were measured at 0.3 eV or more, it gave 33 the right sign and 1 almost no shift, but it gave the smaller shift of Si–H in silicon the wrong sign. All are lines of O, C, Si, Ge or As, so no metal's line was checked, and none was measured at a lone defect in a bulk crystal. They are of the same bond at a surface, at an interface or in a film, where its strain, screening and charge differ. Our shift was too large in 13 of the 14 where our defect was charged (mostly O–H), and too small in 15 of the 22 where it was neutral. On 6 shifts between two forms of a guest, mostly in heavily doped or implanted samples, r²SCAN's mean miss was 2.55 eV (89%), with every sign right. Most of that miss is from two shifts in SiO₂ between forms of opposite charge, which it made about 2.5 times too large.", "known_error": "In our tests in r²SCAN, a cell about twice as large moved 35 shifts at 16 charged defects by a mean 0.02 eV (1.5% of their mean size) and at most 0.08, and 12 shifts at 6 neutral ones by a mean 0.04 eV (6%) and at most 0.15, at a deep defect in silicon. A cutoff of 600 eV with harder PAW files for the light elements moved 20 shifts by a mean 0.01 eV (0.7%). Like atoms' core levels in the perfect cells differ by up to 0.04 eV, and mostly by under 0.01, so a shift of under 0.1 eV means little. Searching 61 defects again, with three times the random moves, found a lower state at 7 of their 183 stable charges (4%).", "notes": ["In our tests on a few gas molecules, the frozen core of this PAW file for Si made Si 2p shifts about 10% larger than all-electron ΔSCF's in PySCF with bonds to F or Cl, and about 20% with bonds to O."], "lines": [{"line": "Na 1s", "atom": "Na1", "which": "the defect's own Na", "neighbours_in_r²SCAN": "4 O at 2.16 to 2.26 Å", "Bader_charge_in_r²SCAN_e": 0.85, "against": "the line of Na_Zn(-1) in the same crystal", "shift_eV": {"r²SCAN": 1.06, "HSE06": 1.1, "PBEsol": 1.02}, "agreement_between_methods": "The three methods agree on the sign. They span 0.08 eV, or 8% of their mean size.", "parts_in_r²SCAN_eV": {"initial_state": 1.02, "screening": 0.04}, "alignment_and_images_included_in_r²SCAN_eV": 0.77, "reference_sites_in_r²SCAN": [{"neighbours": "4 O at 2.18 to 2.20 Å", "Bader_charge_e": 0.84}]}, {"line": "Si 2p", "atom": "Si2", "which": "the defect's own Si", "neighbours_in_r²SCAN": "4 O at 1.63 to 1.67 Å", "Bader_charge_in_r²SCAN_e": 3.19, "against": "the line of Si_Zn(+2) in the same crystal", "shift_eV": {"r²SCAN": -0.47, "HSE06": -0.48, "PBEsol": -0.45}, "agreement_between_methods": "The three methods agree on the sign. They span 0.03 eV, or 6% of their mean size.", "parts_in_r²SCAN_eV": {"initial_state": -0.5, "screening": 0.03}, "alignment_and_images_included_in_r²SCAN_eV": -0.37, "reference_sites_in_r²SCAN": [{"neighbours": "4 O at 1.66 to 1.67 Å", "Bader_charge_e": 3.19}]}, {"line": "O 1s", "atom": "O3", "which": "the O whose bonds the defect changes most, or one of several such, which is on or near a site of its own, 1.6 Å from the nearest part of the defect", "neighbours_in_r²SCAN": "1 Si at 1.63 Å, 2 Zn at 2.07 to 2.09 Å and 1 Na at 2.26 Å", "Bader_charge_in_r²SCAN_e": -1.51, "against": "the line of O in the perfect crystal", "shift_eV": {"r²SCAN": 1.45, "HSE06": 1.51, "PBEsol": 1.3}, "agreement_between_methods": "The three methods agree on the sign. They span 0.21 eV, or 15% of their mean size.", "parts_in_r²SCAN_eV": {"initial_state": 0.83, "screening": 0.62}, "alignment_and_images_included_in_r²SCAN_eV": 0.41, "reference_sites_in_r²SCAN": [{"neighbours": "4 Zn at 1.97 to 1.98 Å", "Bader_charge_e": -1.27}]}], "structure_in_r²SCAN": {"shape": "One Na lies on a 4-fold site of Zn, with 4 O at 2.16 to 2.26 Å. One Si lies on a 4-fold site of Zn, with 4 O at 1.63 to 1.67 Å. Those two atoms are 3.29 Å apart.", "largest_force_eV_per_Å": 0.03, "triplet_above_the_closed_shell_at_this_structure_and_k_point_eV": 2.04, "nearest_and_most_shifted_atoms": {"columns": "atom, x, y and z (Å from the defect's middle), Bader charge (e), and initial-state shift (eV; Na 1s, O 1s, Si 2p and Zn 2p) from its own site in the perfect crystal, or for one of the defect's own atoms from its reference", "rows": ["Na1 -1.646 -0.003 -0.012 +0.85 +1.02", "Si2 1.646 0.003 0.012 +3.19 -0.50", "O3 0.378 -0.850 -0.567 -1.51 +0.83", "O4 1.618 1.581 -0.518 -1.49 +1.32", "O5 3.042 -0.749 -0.502 -1.49 +1.35", "O6 1.619 0.017 1.681 -1.49 +1.34", "O7 -3.432 -1.016 -0.669 -1.29 -0.62", "O8 -1.645 2.057 -0.667 -1.28 -0.48", "O9 -1.634 0.034 2.176 -1.29 -0.40", "O10 -1.637 0.015 -3.161 -1.27 +0.40", "Zn11 -3.298 -0.925 -2.581 +1.27 +0.07", "Zn12 3.248 -0.921 2.618 +1.28 +0.77", "Zn13 3.213 -0.892 -2.637 +1.28 +0.76", "Zn14 -0.005 -0.895 -2.618 +1.28 +0.69", "Zn15 -1.665 1.915 -2.585 +1.27 +0.12", "Zn16 3.205 -2.809 0.030 +1.28 +0.79", "Zn17 1.594 1.921 2.623 +1.28 +0.77", "Zn18 3.247 2.827 0.027 +1.28 +0.78"]}, "references": {"Na_Zn(-1)": "One Na lies on a 4-fold site of Zn, with 4 O at 2.18 to 2.20 Å.", "Si_Zn(+2)": "One Si lies on a 4-fold site of Zn, with 4 O at 1.66 to 1.67 Å."}, "primitive_cell_Å": ["3.2354 0.0000 0.0000", "-1.6177 2.8020 0.0000", "0.0000 0.0000 5.2115"], "supercell_matrix": [[2, 4, -1], [1, -3, -1], [-4, -3, -1]], "nearest_image_Å": 12.4}, "run_times": ["r²SCAN relaxation in VASP, with core levels and a triplet's single point, 3 runs (140 atoms): 674 to 780 s each on 16 vCPUs (AMD EPYC, Intel Xeon).", "r²SCAN relaxation of the perfect cell in VASP, with core levels (140 atoms): 606 s on 16 vCPUs (AMD EPYC).", "r²SCAN single point in VASP, and its Bader charges in critic2, 4 runs (140 atoms): 365 to 525 s each on 16 vCPUs (AMD EPYC).", "r²SCAN single points without a core hole and with each, in VASP, from a semilocal warm-up, 4 runs (140 atoms): 590 to 1,220 s each on 16 vCPUs (AMD EPYC).", "HSE06 single point without a core hole, in VASP, from a semilocal warm-up, 4 runs (140 atoms): 999 to 1,773 s each on 16 vCPUs (AMD EPYC, Intel Xeon).", "HSE06 single point with a core hole, in VASP, from a semilocal warm-up, 6 runs (140 atoms): 1,273 to 2,607 s each on 16 vCPUs (AMD EPYC, Intel Xeon).", "PBEsol single points without a core hole and with each, in VASP, from a semilocal warm-up, 4 runs (140 atoms): 446 to 904 s each on 16 vCPUs (AMD EPYC).", "PBEsol single point without a core hole, in VASP, from a semilocal warm-up (140 atoms): 241 s on 16 vCPUs (AMD EPYC)."]}